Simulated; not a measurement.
{"property": "hyperfine couplings of a paramagnetic defect, as ESR and ENDOR would see them", "host": "polar orthorhombic HfO₂", "formula": "HfO2", "defect": "Sr on a site of Hf next to a vacancy of O", "symbol": "Sr_Hf–v_O", "charge": -1, "spin_S": "1/2", "lies_on": "site 1 of O's 2 kinds (3 Hf at a mean 2.10 Å in the crystal)", "method": "Every coupling is calculated by DFT, and not measured, in the plane-wave PAW program VASP 6.6.1 (a patched build), with the tensors as in Szász, Hornos, Marsman and Gali (Phys. Rev. B 88, 075202). Each is under its method's name: the screened hybrid HSE06; DD-PBE0, an unscreened hybrid with a share of 1/ε∞ = 0.212 of exact exchange (with ε∞ from r²SCAN in our DFT code); the meta-GGA r²SCAN; or the GGA PBEsol. With less exact exchange a trapped carrier tends to spread further. The cell has 144 sites, on r²SCAN's lattice from our DFT code, with the Γ point alone, a cutoff of 400 eV and the PAW files Hf_sv, O and Sr_sv_GW. The starting structure and the spin came from an earlier search over sites, shapes and spins, in r²SCAN and HSE06 in our DFT code. HSE06 relaxed it at that spin, aiming at forces under 0.05 eV/Å. Each method was then made self-consistent at that one structure and spin, from HSE06's orbitals. The contact term includes VASP's perturbative term for the core's polarisation at O, which VASP finds with a GGA's potential in every method. It leaves out the frozen core's polarisation at Hf and Sr. No quadrupole coupling is given for Hf, as the field gradient there depends too much on the PAW file or on spin–orbit coupling. The calculation is scalar-relativistic, with no spin–orbit coupling, and so has no g shift and no orbital term. It has no vibrations either. Nuclear spins, moments and abundances are from EasySpin's table, after Stone (IAEA INDC(NDS)-0658 and 0650).", "lab_check": "Couplings of a host's own d metal, or of a guest like it, with spin in its d shell are hardly checked, and may be as poor as those of other transition metals. For transition-metal guests' own nuclei, the method missed its check against 28 measured couplings: HSE06's median error in a coupling's size was 39%, with 8 within 30%. DD-PBE0's was 39%, r²SCAN's 51% and PBEsol's 48%. Even the 16 d³ and d⁵ ions of V to Fe, which have little orbital moment, were all too small in size in HSE06, by 30 to 57%. The 5 d⁷ and d⁸ ions of Co, Ni and Cu, whose orbital term is left out, were all too large, by 15 to 216%. For nuclei other than transition-metal guests' own, the method passed its check against 73 measured couplings of 45 centres: HSE06's median error in a coupling's size was 7%, with 65 within 30%. DD-PBE0's was 7%, r²SCAN's 10% and PBEsol's 19%. HSE06's median error in 16 measured quadrupole couplings' sizes was 8%, and 58 of 71 centres had the point group of their source's model. Signs weren't checked, and many of the measured values were read from abstracts or from others' tables. Another 8 measured centres have no finished calculation.", "known_error": "In tests in HSE06 on a few centres, the largest coupling of the atom with the most spin changed by up to 7% in a cell twice as large (5 centres, in SiC, AlN, Si₃N₄ and HfO₂), by up to 3% with a higher cutoff and finer grids (9 centres), and by under 1% when relaxed further (10). In the first two of those tests, weaker couplings changed by up to 11% and 6%. All of those were at the Γ point. For five more centres in smaller cells of InGaZnO₄, In₂O₃ and ZnO, three of them at a mean-value point, the higher cutoff and finer grids changed none by over 4%. In narrower gaps the spin reaches further, and the errors are larger: for Se⁺ in Si, in PBEsol, 512 sites on a mesh changed the nearest Si's coupling by about 20%, and a weaker one by over a factor of two. Each PAW file was tested on a few small radicals or free ions, against all-electron X2C in PySCF in the same functional, with the coupling's operator by our own code. Each isotope below has VASP's error in a for the worst test with s-like spin, and for the worst with pure p or d spin, whose a comes from polarisation alone, where there was such a test. Those errors are percentages of the all-electron HSE06 value, and a positive one lies on the side away from zero. With p or d spin, much of r²SCAN's and PBEsol's difference from HSE06 in a is this error in the core's treatment, so b and the atoms' spins compare the functionals more fairly. The field gradients weren't tested in that way. Quadrupole couplings of B, Zn, Ga, Ge and In may be somewhat off. Searching 61 defects again, with three times the random moves, found a lower state at 7 of their 183 stable charges (4%).", "definitions": "Couplings are for H = S·A·I, with the state's whole spin S, and include the sign of the isotope's magnetic moment. The isotropic part a is the contact term. The axial part b is half of the dipolar principal value of largest size, so an axial tensor has a + 2b along its axis and a − b across it. At g = 2, 28.0 MHz splits a line by 1 mT. Vzz is the electric field gradient's principal value of largest size, and η is |Vxx − Vyy|/|Vzz|. In the methods other than HSE06, b and Vzz are from the principal values whose axes lie nearest to HSE06's. An atom's spin is the net spin, in electrons, of all the space that is nearer to it than to any other atom, so a vacancy's is shared among its neighbours. The parts by angular momentum are those within its PAW sphere, which misses much of a diffuse orbital and can take in some of a neighbour's. Places are in Å from the defect's middle. They and the axes are in the Cartesian frame of the primitive cell below. A small v is a vacancy.", "notes": ["Spin lies in the d shell of Hf. Except in high-spin d⁵ and octahedral d³, the missing orbital term can change its couplings by up to a factor of three, or even their sign.", "In the search for starts this host's cell held electrons even around isovalent Zr, so a weakly held electron may be partly the host's own."], "structure_in_HSE06": {"in_words": "One Sr lies on a 7-fold site of Hf, with 7 O at 2.33 to 2.89 Å. A 3-fold site of O is empty, 1.79 Å from the Sr.", "atoms_as_element_x_y_z_spin": ["Sr 0.35 -0.75 0.35 0.17", "Hf 0.18 1.80 -2.26 0.28", "Hf -2.19 1.81 0.38 0.19", "O -1.02 -2.05 1.71 0.00", "O 2.38 0.16 -0.48 0.01", "O 1.11 0.10 2.48 0.00", "O -1.19 -2.07 -1.00 0.01", "O -1.08 3.02 -0.92 0.09", "O 1.68 -2.42 -0.99 0.00", "O 1.78 -2.36 1.70 0.00", "O -2.88 0.05 -0.36 0.03", "O -1.50 0.69 2.05 0.03", "O 1.52 2.73 -0.92 0.04", "O -1.56 0.76 -2.87 0.04", "O 1.02 0.05 -2.87 0.01"]}, "spin_on_all_atoms_by_element": {"HSE06": {"Hf": 0.51, "O": 0.33, "Sr": 0.17}, "DD-PBE0": {"Hf": 0.5, "O": 0.33, "Sr": 0.17}, "r²SCAN": {"Hf": 0.51, "O": 0.33, "Sr": 0.16}, "PBEsol": {"Hf": 0.5, "O": 0.34, "Sr": 0.16}}, "isotopes": {"⁸⁷Sr": {"I": "9/2", "γ/2π_MHz/T": -1.851, "Q_barn": 0.305, "natural_abundance_percent": 7.0, "tests_on_radicals": {"with s-like spin": {"all_electron_a_in_HSE06_MHz": -405, "VASP's_error_percent": {"HSE06": -2, "r²SCAN": 24, "PBEsol": -1}}, "VASP's_error_in_b_in_HSE06_percent": 8}}, "¹⁷⁷Hf": {"I": "7/2", "γ/2π_MHz/T": 1.728, "Q_barn": 3.37, "natural_abundance_percent": 18.6, "tests_on_radicals": {"with pure d spin": "none", "with s-like spin": {"all_electron_a_in_HSE06_MHz": 511, "VASP's_error_percent": {"HSE06": 10, "r²SCAN": 10, "PBEsol": 12}}, "VASP's_error_in_b_in_HSE06_percent": -7}}, "¹⁷O": {"I": "5/2", "γ/2π_MHz/T": -5.774, "Q_barn": -0.0256, "natural_abundance_percent": 0.038, "tests_on_radicals": {"with s-like spin": {"all_electron_a_in_HSE06_MHz": -275, "VASP's_error_percent": {"HSE06": 3, "r²SCAN": 15, "PBEsol": 6}}, "with pure p spin": {"all_electron_a_in_HSE06_MHz": -58.8, "VASP's_error_percent": {"HSE06": 5, "r²SCAN": 69, "PBEsol": 19}}, "VASP's_error_in_b_in_HSE06_percent": 2}}}, "about_the_shells": "No symmetry was imposed on the runs. The approximate point group has those of the crystal's operations that keep the nearby atoms within 0.07 Å (0.2 Å in a flexible network, if its bonds match), and the main spins and their couplings within 15%, in HSE06 or on a mesh if one was run. Spins and tensors are averaged over it, since the supercell and its k-point often have less symmetry than the defect. Where they split like nuclei by more than that, the group found is too low. A shell is the nuclei of one element that lie about as far from the defect's middle and whose principal values match within about 5% of the largest, by symmetry or by chance. Its values are their mean, and its place, neighbours and axis are those of one of them. Only the defect's own atoms, those with the most spin and the most strongly coupled are given, and none that lies nearly as close to the defect's image in the next cell. The values are for one frozen structure, whose spin can be gathered on fewer atoms than ESR finds. A real centre that hops or tunnels between like distortions shows their average, and one on another of the host's sites may differ.", "approximate_point_group": "C1", "shells": [{"nucleus": "⁸⁷Sr", "count": 1, "role": "the defect's own", "place_Å": "0.35 -0.75 0.35", "from_the_nearest_atom_with_the_most_spin_Å": 3.65, "neighbours": "7 O at 2.33 to 2.89 Å", "spin_on_each_atom": {"HSE06": 0.166, "DD-PBE0": 0.166, "r²SCAN": 0.162, "PBEsol": 0.159}, "spin_in_its_sphere_in_HSE06": {"s": 0.035, "p": 0.012, "d": 0.034, "f": 0.002}, "isotropic_a_MHz": {"HSE06": -64.3, "DD-PBE0": -64.7, "r²SCAN": -83.9, "PBEsol": -64.2}, "axial_b_MHz": {"HSE06": -7.12, "DD-PBE0": -7.14, "r²SCAN": -7.46, "PBEsol": -6.74}, "principal_values_in_HSE06_MHz": [-78.5, -57.3, -57.1], "axis_of_b_in_HSE06": "-0.38 0.82 -0.43", "quadrupole_coupling_eQVzz/h_MHz": {"HSE06": -68.8, "DD-PBE0": -68.8, "r²SCAN": -71.1, "PBEsol": -66.7}, "η_in_HSE06": 0.96}, {"nucleus": "¹⁷⁷Hf", "count": 1, "role": "the one with the most spin in HSE06", "place_Å": "0.18 1.80 -2.26", "neighbours": "6 O at 2.03 to 2.21 Å", "spin_on_each_atom": {"HSE06": 0.281, "DD-PBE0": 0.279, "r²SCAN": 0.283, "PBEsol": 0.265}, "spin_in_its_sphere_in_HSE06": {"s": 0.006, "p": 0.008, "d": 0.131}, "isotropic_a_MHz": {"HSE06": 186, "DD-PBE0": 186, "r²SCAN": 192, "PBEsol": 187}, "axial_b_MHz": {"HSE06": 12.3, "DD-PBE0": 12.5, "r²SCAN": 11.5, "PBEsol": 12.3}, "principal_values_in_HSE06_MHz": [211, 175, 173], "axis_of_b_in_HSE06": "-0.13 -0.67 0.73"}, {"nucleus": "¹⁷⁷Hf", "count": 1, "place_Å": "-2.19 1.81 0.38", "from_the_nearest_atom_with_the_most_spin_Å": 3.55, "neighbours": "6 O at 2.02 to 2.21 Å", "spin_on_each_atom": {"HSE06": 0.189, "DD-PBE0": 0.187, "r²SCAN": 0.187, "PBEsol": 0.183}, "spin_in_its_sphere_in_HSE06": {"s": 0.003, "p": 0.007, "d": 0.075}, "isotropic_a_MHz": {"HSE06": 93.1, "DD-PBE0": 93.2, "r²SCAN": 93.3, "PBEsol": 96.2}, "axial_b_MHz": {"HSE06": 10.9, "DD-PBE0": 11.0, "r²SCAN": 10.6, "PBEsol": 11.0}, "principal_values_in_HSE06_MHz": [115, 83.8, 80.6], "axis_of_b_in_HSE06": "0.78 -0.52 -0.35"}, {"nucleus": "¹⁷O", "count": 1, "place_Å": "-1.08 3.02 -0.92", "from_the_nearest_atom_with_the_most_spin_Å": 2.21, "neighbours": "4 Hf at 2.10 to 2.31 Å", "spin_on_each_atom": {"HSE06": 0.085, "DD-PBE0": 0.085, "r²SCAN": 0.084, "PBEsol": 0.08}, "spin_in_its_sphere_in_HSE06": {"s": 0.002, "p": 0.021}, "isotropic_a_MHz": {"HSE06": -19.5, "DD-PBE0": -19.2, "r²SCAN": -22.8, "PBEsol": -16.1}, "core's_part_of_a_in_HSE06_MHz": 3.56, "axial_b_MHz": {"HSE06": -5.43, "DD-PBE0": -5.44, "r²SCAN": -5.8, "PBEsol": -5.0}, "principal_values_in_HSE06_MHz": [-30.4, -14.2, -14.0], "axis_of_b_in_HSE06": "-0.48 0.82 -0.31", "quadrupole_coupling_eQVzz/h_MHz": {"HSE06": -0.99, "DD-PBE0": -1.0, "r²SCAN": -1.07, "PBEsol": -0.99}, "η_in_HSE06": 0.87}, {"nucleus": "¹⁷⁷Hf", "count": 1, "place_Å": "-2.47 4.10 -2.17", "from_the_nearest_atom_with_the_most_spin_Å": 3.51, "neighbours": "7 O at 2.04 to 2.25 Å", "spin_on_each_atom": {"HSE06": 0.007, "DD-PBE0": 0.007, "r²SCAN": 0.008, "PBEsol": 0.009}, "spin_in_its_sphere_in_HSE06": {"s": 0.001, "d": 0.005}, "isotropic_a_MHz": {"HSE06": 24.3, "DD-PBE0": 24.7, "r²SCAN": 24.3, "PBEsol": 28.0}, "axial_b_MHz": {"HSE06": 0.68, "DD-PBE0": 0.69, "r²SCAN": 0.68, "PBEsol": 0.69}, "principal_values_in_HSE06_MHz": [25.6, 24.0, 23.2], "axis_of_b_in_HSE06": "0.86 -0.41 0.31"}, {"nucleus": "¹⁷O", "count": 2, "place_Å": "-3.51 2.74 1.64", "from_the_nearest_atom_with_the_most_spin_Å": 5.45, "neighbours": "4 Hf at 2.04 to 2.25 Å", "spin_on_each_atom": {"HSE06": 0.011, "DD-PBE0": 0.011, "r²SCAN": 0.011, "PBEsol": 0.012}, "spin_in_its_sphere_in_HSE06": {"s": 0.001, "p": 0.006}, "isotropic_a_MHz": {"HSE06": -11.5, "DD-PBE0": -11.5, "r²SCAN": -12.2, "PBEsol": -11.8}, "core's_part_of_a_in_HSE06_MHz": 0.93, "axial_b_MHz": {"HSE06": -1.51, "DD-PBE0": -1.53, "r²SCAN": -1.64, "PBEsol": -1.56}, "principal_values_in_HSE06_MHz": [-14.5, -9.99, -9.91], "axis_of_b_in_HSE06": "-0.46 0.51 0.73", "quadrupole_coupling_eQVzz/h_MHz": {"HSE06": -1.28, "DD-PBE0": -1.28, "r²SCAN": -1.3, "PBEsol": -1.25}, "η_in_HSE06": 0.31}, {"nucleus": "¹⁷O", "count": 1, "place_Å": "-1.56 0.76 -2.87", "from_the_nearest_atom_with_the_most_spin_Å": 2.12, "neighbours": "3 Hf at 2.05 to 2.15 Å", "spin_on_each_atom": {"HSE06": 0.039, "DD-PBE0": 0.039, "r²SCAN": 0.038, "PBEsol": 0.037}, "spin_in_its_sphere_in_HSE06": {"s": 0.001, "p": 0.006}, "isotropic_a_MHz": {"HSE06": -8.73, "DD-PBE0": -8.76, "r²SCAN": -10.3, "PBEsol": -8.2}, "core's_part_of_a_in_HSE06_MHz": 0.9, "axial_b_MHz": {"HSE06": -1.83, "DD-PBE0": -1.85, "r²SCAN": -2.13, "PBEsol": -1.66}, "principal_values_in_HSE06_MHz": [-12.4, -7.02, -6.77], "axis_of_b_in_HSE06": "0.21 -0.36 0.91", "quadrupole_coupling_eQVzz/h_MHz": {"HSE06": 2.38, "DD-PBE0": 2.34, "r²SCAN": 2.24, "PBEsol": 2.1}, "η_in_HSE06": 0.6}, {"nucleus": "¹⁷O", "count": 1, "place_Å": "-2.88 0.05 -0.36", "from_the_nearest_atom_with_the_most_spin_Å": 4.0, "neighbours": "3 Hf at 2.02 to 2.23 Å", "spin_on_each_atom": {"HSE06": 0.034, "DD-PBE0": 0.034, "r²SCAN": 0.034, "PBEsol": 0.032}, "spin_in_its_sphere_in_HSE06": {"s": 0.001, "p": 0.007}, "isotropic_a_MHz": {"HSE06": -7.78, "DD-PBE0": -7.74, "r²SCAN": -9.04, "PBEsol": -6.68}, "core's_part_of_a_in_HSE06_MHz": 1.09, "axial_b_MHz": {"HSE06": -1.84, "DD-PBE0": -1.85, "r²SCAN": -2.13, "PBEsol": -1.54}, "principal_values_in_HSE06_MHz": [-11.5, -6.09, -5.8], "axis_of_b_in_HSE06": "0.94 -0.09 -0.32", "quadrupole_coupling_eQVzz/h_MHz": {"HSE06": 1.73, "DD-PBE0": 1.7, "r²SCAN": 1.6, "PBEsol": 1.53}, "η_in_HSE06": 0.46}], "agreement_between_methods": {"about": "Each is against HSE06. The overlap is 1 − Σ|s − s′|/Σ(|s| + |s′|) over all atoms, and is 1 where their spins are the same. The counts and the mean are over the shells above that have a principal value of 5 MHz or more in HSE06, and the mean is of the changes' sizes, in the principal value whose axis lies nearest to that of HSE06's largest. DD-PBE0 has nearly HSE06's share of exact exchange in this host, so their agreement is little test.", "DD-PBE0": {"overlap_of_the_atoms'_spins": 1.0, "shells_with_the_same_sign_of_a": "8 of 8", "same_strongest_shell": true, "mean_change_in_the_largest_principal_value_percent": 1}, "r²SCAN": {"overlap_of_the_atoms'_spins": 0.99, "shells_with_the_same_sign_of_a": "8 of 8", "same_strongest_shell": true, "mean_change_in_the_largest_principal_value_percent": 10}, "PBEsol": {"overlap_of_the_atoms'_spins": 0.96, "shells_with_the_same_sign_of_a": "8 of 8", "same_strongest_shell": true, "mean_change_in_the_largest_principal_value_percent": 7}}, "host_crystal": {"space_group": "Pca2_1", "primitive_cell_Å": ["0.0000 5.0301 0.0000", "0.0000 0.0000 5.0588", "5.2461 0.0000 0.0000"], "supercell_matrix": [[-2, 1, -1], [1, -2, -1], [-1, -2, 1]], "nearest_image_Å": 12.4}, "run_times": ["a rough start in PBEsol or PBEsol+U, an HSE06 relaxation, and the couplings in HSE06 and then in the three other methods, in VASP (143 atoms): 8,371 s on 16 vCPUs (AMD EPYC)."]}